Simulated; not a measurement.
{"formula": "Nb4InB2As", "space_group": "P-6m2", "property": "plasma frequency and Fermi velocity", "method": {"name": "r²SCAN", "program": "The DFT code and BoltzTraP2 26.3.1", "known_error": "In our tests on 28 metals, its plasma frequencies missed the measured ones by 13% in the median and were mostly too high, most of all in the magnets Fe and FeSn, at 1.7 and 2.6 times the measured."}, "notes": ["BoltzTraP2 interpolated the bands from 2240 irreducible k-points. The sums over the Fermi surface are at 300 K, without spin–orbit coupling. The plasma frequency is Drude's, unscreened. All electrons are taken to have one mean free path λ, which isn't calculated. Correlations that make electrons heavier are left out."], "structure": {"cell": {"a": 3.322, "c": 13.194}, "sites": [["Nb", "2g", 0, 0, 0.3632], ["Nb", "2h", "1/3", "2/3", 0.1786], ["In", "1a", 0, 0, 0], ["B", "2i", "2/3", "1/3", 0.2679], ["As", "1d", "1/3", "2/3", 0.5]], "relaxed_in": "r²SCAN", "starting_structure": "a calculated one from the Open Quantum Materials Database"}, "values": {"plasma_frequency_eV": 2.12, "rms_fermi_velocity_1e5_m_per_s": 3.05, "resistivity_times_mean_free_path_1e-16_ohm_m2": 40.7, "lowest_plasma_frequency_eV": 2.1, "highest_plasma_frequency_eV": 2.16, "resistivity_times_mean_free_path_along_best_axis_1e-16_ohm_m2": 36.3, "resistivity_times_mean_free_path_along_worst_axis_1e-16_ohm_m2": 53.8}, "ground_state": {"method": "r²SCAN", "program": "dft", "energy_above_hull_meV_per_atom": 54, "magnetic_order": "none"}, "notes_on_the_results": {"notes": ["The plasma frequency is 2.10 eV in the ab plane and 2.16 along c, with a root mean square of 2.12. On their own k-mesh, these sums have 0.29 states per eV and atom at the Fermi level.", "The resistivity times λ is 36.3 × 10⁻¹⁶ Ω m² in the ab plane and 53.8 along c, with a harmonic mean of 40.7."]}, "run_times": {"this_property": ["r²SCAN single point with band energies, 2 runs (8 atoms, 432 k-points): 9 s (bands at 72 k-points) and 12 s (bands at 132 k-points) on 4 vCPUs (AMD EPYC).", "r²SCAN single point with band energies, 8 runs (8 atoms, 432 k-points): from 9 s (bands at 320 k-points) to 22 s (bands at 1,120 k-points) on 16 vCPUs (AMD EPYC), summing to 1.8 min.", "BoltzTraP2, band interpolation and Boltzmann transport, 5 runs (8 atoms, 8 bands): from 4 s (72 irreducible k-points) to 40 s (2,240 irreducible k-points) on 4 vCPUs (Intel Xeon), summing to 63 s.", "Together these used 34 vCPU-minutes."]}}